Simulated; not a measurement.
{"formula": "Hg2P3Cl", "space_group": "C2/c", "property": "point defect", "of": {"defect": "Hg vacancy"}, "method": {"name": "r²SCAN supercell at one k-point, searched from several starting structures in PBEsol, corrected for its size, and set against HSE06's band edges", "program": "VASP 6.6.1, with our DFT code for the band edges and the permittivity, and pydefect 0.10.1 for the correction"}, "notes": ["Charges from +2 to −2 were calculated, in a supercell of 48 atoms whose images lie 10.2 Å apart. There, at one mean-value k-point, away from Γ, VASP relaxed 16 defect structures with PBEsol, and then, with r²SCAN, the best at each charge that the defect held. A relaxation stops, often at its first step in the second functional, once it is predicted to gain under 4 meV more in the first or 8 meV in the second, and that gain is counted. One that runs out of steps may have up to 50 meV left. The size correction (after Kumagai and Oba) uses a static permittivity of 17 to 22 by axis.", "Only the nearest neighbours are listed, so longer bonds may be left out.", "The remaining notes are on the crystal's structure and ground state.", "The gap in r²SCAN is typically 20 to 30% too narrow, by our tests."], "caution": "Some of these results are doubtful; see the notes after them.", "structure": {"cell": {"a": 7.902, "b": 8.888, "c": 7.697, "beta": 97.99}, "sites": [["Hg", "8f", 0.2238, 0.1352, 0.1673], ["P", "4e", 0, 0.306, 0.25], ["P", "8f", 0.117, 0.4426, 0.4736], ["Cl", "4e", 0, 0.8722, 0.25]], "relaxed_in": "r²SCAN", "starting_structure": "a calculated one from the Materials Project"}, "values": {"stable_charges": null, "transition_levels": null, "formation_energy_with_fermi_level_at_valence_band_top_eV": null, "formation_energy_with_fermi_level_in_mid_gap_eV": null}, "ground_state": {"method": "r²SCAN", "program": "our DFT code", "energy_above_hull_meV_per_atom": 0, "magnetic_order": "none"}, "notes_on_the_results": {"notes": ["The band edges are HSE06's, by our DFT code, 1.7 eV apart. Aligned by the mean electrostatic potential, HSE06's valence-band top lies 0.23 eV below r²SCAN's, and its conduction-band bottom 0.13 eV above r²SCAN's, whose gap is 1.39 eV with the supercell's settings. These values leave out spin–orbit coupling, which hardly changes the ground state's gap. Unless it is said below, a deep level stays put while those edges move, so its depth changes by that edge's shift.", "The defect's levels aren't settled, since at a charge of +2 the whole cell rearranged. Started from the same rearrangement, the perfect supercell gains nothing that matters in PBEsol, so the rearrangement is the defect's own, and reaches too far for this cell.", "The study goes on without counting those runs of the defect, so none of the numbers below is settled. As the Fermi level rises through the gap, the defect's charge goes from +1 to −2. (+1/−2) isn't settled: at a charge of −1, its hole might trap itself in so polar a crystal, and no distortion that would trap it was calculated. Whatever that state's energy, the charges 0 and −2 cross 0.32 eV above the valence-band top and 1.42 eV below the conduction-band bottom. The charge of +1 may not be stable at all, since the state at a charge of −1 may lie lower.", "At a charge of +1, with one unpaired electron and 52% of the atoms' spin on one P, one Cl atom nearby moves 2.7 Å, into the empty site, and then has 1 P at 2.00 Å. At a charge of −2, its 3 nearest P (at first 2.46 to 2.96 Å away) move about 0.2 Å inwards.", "Formation energy, not settled: 1.14 eV with the Fermi level in mid-gap (1.79 eV at the valence-band top and −0.60 eV at the conduction-band bottom), under the conditions of growth that favour the defect most, with a chemical potential, counted from the element at 0 K, of −0.28 eV for Hg, in equilibrium with elemental P and solid Hg₇P₄Cl₆ (structure by analogy). Under the conditions that favour it least, it costs 0.28 eV more. Where the energy is below zero, the defect would form until it had moved the Fermi level.", "At a charge of +1 the defect can capture an electron from the conduction-band bottom, which frees 1.29 eV. Its luminescence isn't settled, since its levels aren't, so these numbers are only for information. The atoms then move, by 6.1 amu^½ Å in mass-weighted distance, and give 0.29 eV to phonons, so the emission peaks at 1.00 eV. Of that relaxation, 0.07 eV is the correction for the cell's size, mostly for the ions' polarisation beyond it. The motion and its forces are only those within the cell. By the forces that set off that motion, the phonons' mean energy is 22 meV, and so the Huang–Rhys factor is 13. That makes the band 0.19 eV wide at half its height in the cold, and 0.29 eV at 300 K. The two states' parabolas cross 0.88 eV up, which is the classical barrier to capture without light. Any error in HSE06's gap passes into these energies. This capture is at the level (+1/0), 0.45 eV above the valence-band top and 1.29 eV below the conduction-band bottom. That isn't among the levels above, since the state at a charge of 0 misses being stable by 0.09 eV where it comes nearest. In that state, one Cl atom nearby moves 2.7 Å, into the empty site, and then has 1 P at 1.99 Å.", "At a charge of +2 at least one starting structure didn't settle, or rearranged the whole cell, and is left out.", "These further numbers aren't settled. A state at a charge of −1 isn't counted, since a carrier might trap itself more deeply. Another state at a charge of +2 isn't counted, since the whole cell rearranged. If they are counted, then by r²SCAN's own states, at +2, +1, 0, −1 and −2, (+1/−1) lies 0.21 eV above the valence-band top, (−1/−2) lies 0.67 eV above the valence-band top and the uncounted state at a charge of +2 misses being stable by 0.23 eV. A carrier in a wide orbital is counted from its band edge there, and moves with it from r²SCAN to HSE06. The energy of so spread a hole depends on the cell. At its one k-point, the perfect crystal's highest filled level lies 0.36 eV below the valence-band top."], "on_the_method": {"known_error": "This sort of defect wasn't checked systematically, but donors' levels deeper than 0.1 eV were 0.4 eV from measured ones on average, and anion vacancies' 0.6 eV; formation energies were 0.5 eV off for Schottky and Frenkel pairs, nearly all in halides, and a like calculation of neutral oxygen vacancies was 0.8 eV off."}}, "run_times": {"this_property": ["Our DFT code, r²SCAN single point (12 atoms, 36 k-points): 8 s on 4 vCPUs (AMD EPYC).", "Our DFT code, r²SCAN single point (12 atoms, 192 k-points): 7 s on 16 vCPUs (AMD EPYC).", "Our DFT code, HSE06 single point with band energies (12 atoms, 63 k-points, bands at 3 k-points): 2.4 min on 16 vCPUs (AMD EPYC).", "Our DFT code, r²SCAN single point with band energies (12 atoms, 75 k-points, bands at 4 k-points): 11 s on 4 vCPUs (AMD EPYC).", "Our DFT code, r²SCAN DFPT Γ-point phonons, permittivity and Born charges with their ground state (12 atoms, 60 k-points, further k-points of its own for the field's response): 69 s on 16 vCPUs (Intel Xeon).", "pydefect, finite-size charge corrections, 19 runs: 2 to 3 s each on 4 vCPUs, summing to 42 s.", "Its runs, timed or not, include those on the perfect crystal, and any on an element, but not those behind its hull of competing phases."]}}